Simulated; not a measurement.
{"subject": "a clean grain boundary", "material": "W (bcc)", "boundary": "Σ3 (33-2)/(-1 -1 14)[1-10] asymmetric tilt boundary", "method": "Plane-wave PAW DFT in our DFT code, at 0 K, without vibrations or spin–orbit coupling. The cell is a periodic bicrystal of 117 atoms, with two equivalent boundaries about 13 Å apart. r²SCAN relaxed its atoms (to 0.01 eV/Å, from a shaken start in place of the program's test for saddles) and its third vector, with the other two held at r²SCAN's bulk lattice. The boundary's energy is the bicrystal's excess over the perfect crystal, on the same k-points in the plane. The work of separation is the energy to part one boundary into two faces in the same repeat, so it has no plastic work and no larger reconstruction. The faces are as the cut leaves them, and may keep part of the boundary. r²SCAN relaxed the faces on a coarser mesh, and their energy is on the bicrystal's. The values in PBEsol and RPBE are single points on r²SCAN's structures, scaled evenly to each method's own bulk volume. The bicrystal's mesh has 56 k-points, a Gaussian smearing of 0.15 eV is extrapolated to none, and the smooth cutoff's middle is 450 eV in r²SCAN, 450 eV in PBEsol and 450 eV in RPBE. The search for lower electronic states was on for these energies.", "search": "Potentials only proposed the structures. 1,548 trials, many with annealing, varied the grains' slide and the boundary's number of atoms, in repeats of up to 2 coincidence cells. Most ran on the learned potential NEP89, and the learned potential PET-MAD ranked the best. The first two searches, which were independent, ended on the same energy. r²SCAN relaxed 4 candidates, and this is the lowest that ended soundly, or the simplest within 0.003 J/m² plus 0.7% of it. The cut is the weakest that the potential found among 103 flat and wavy ones, with the two weakest compared in r²SCAN.", "lab_check": "This sort missed its lab check, of clean boundaries in metals. The median of three of our higher-energy boundaries stood for a polycrystal. The energies were measured hot, and ours are at 0 K. Works of separation are unchecked.", "our_tests": "These are of samples from all our crystals. Of 62 boundaries searched again, about three times as long and from other seeds, 4 fell by 3 to 5% in energy and no other by over 1%. In 30, grains 1.7 times as thick changed the energy by 1.3% on average (at most 6.5%), and the excess volume by 0.03 Å (10% of its mean). Relaxing 13 again, with no symmetry and the program's own tolerances and test for saddles, left 12 within 0.5%, while one grain of the other transformed. On six, VASP's r²SCAN was within 3% of our DFT code's in the work of separation, and in the energy within 4%, or 0.003 J/m² for a twin of 0.02.", "geometry": {"disorientation_deg": 60.0, "lower_grain's_directions": {"x": "[1-10]", "y": "[-1-1-3]"}, "r²SCAN_lattice_constants_A": [3.169, 3.169, 3.169], "in_series": ["the misorientation of the (111) twin, on other planes through [1-10], at 60.5° (the plane's inclination to (111))"]}, "boundary_energy_J_m2": {"r²SCAN": 1.68, "PBEsol": 1.574, "RPBE": 1.47}, "work_of_separation_J_m2": {"r²SCAN": 6.46, "PBEsol": 6.65, "RPBE": 5.67}, "agreement": "The methods agree on the sign of the boundary's energy, and span 12% of r²SCAN's value. The methods agree on the sign of the work of separation, and span 15% of r²SCAN's value.", "r²SCAN_plain_faces": {"about": "r²SCAN relaxed the perfect crystal's slab, 14 Å thick or more and in its smallest repeat, at the flat cut on this plane that the potential found weakest. Where the grains' planes differ, it's the mean of their two slabs. The work to those faces is the work of that cleaving less the boundary's energy.", "work_of_cleaving_the_perfect_crystal_J_m2": 8.17, "work_of_separation_to_those_faces_J_m2": 6.49}, "r²SCAN_form": {"about": "A bond joins atoms within 3.83 Å. An atom is disturbed if its nearest shells, of twelve or more atoms, lie, as a root mean square, over a tenth of the shortest bond from their places in either grain. A hole's radius is the distance from its middle to the nearest nucleus. Counts are for one boundary.", "excess_volume_A3_per_A2": 0.18, "repeat_in_coincidence_cells": 1, "repeat's_area_A2": 70.7, "the_boundary's_plane_is": "no mirror or glide plane", "disturbed_atoms_per_nm2": 28.3, "net_bonds_missing_per_nm2": 11.3, "bonds_cut_in_separation_per_nm2": 53.8, "shortest_distances_A": {"bicrystal": {"W–W": 2.54}, "bulk": {"W–W": 2.74}}, "roomiest_hole's_radius_A": {"bicrystal": 2.15, "bulk": 1.77}}, "r²SCAN_sites": {"about": "The 12 most disturbed of the boundary's unlike sites, and then the bulk's.", "columns": ["element", "height_over_the_boundary_A", "in_each_repeat", "bonds", "shortest_bond_A", "mean_bond_A", "voronoi_volume_A3", "bader_charge_e"], "rows": [["W", -0.08, 1, 12, 2.54, 2.85, 15.7, -0.13], ["W", -0.76, 1, 12, 2.55, 2.85, 15.8, -0.13], ["W", 0.56, 1, 14, 2.55, 2.94, 15.7, 0.02], ["W", 0.11, 1, 14, 2.71, 2.95, 16.5, 0.04], ["W", 1.22, 1, 13, 2.54, 2.89, 15.7, -0.05], ["W", -1.38, 1, 12, 2.54, 2.85, 15.9, -0.13], ["W", -0.58, 1, 14, 2.72, 2.94, 16.4, 0.06], ["W", -2.02, 1, 12, 2.56, 2.86, 16.0, -0.14], ["W", -1.3, 1, 14, 2.73, 2.94, 16.3, 0.02], ["W", 1.87, 1, 13, 2.62, 2.89, 15.9, -0.07], ["W", 0.81, 1, 14, 2.75, 3.01, 18.2, 0.11], ["W", 1.48, 1, 14, 2.75, 3.01, 18.0, 0.12], ["W", "bulk", null, 14, 2.74, 2.93, 15.9, 0.0]]}, "r²SCAN_other_forms": [{"repeat_in_coincidence_cells": 1, "boundary_energy_J_m2": 1.697, "excess_volume_A3_per_A2": 0.18}, {"repeat_in_coincidence_cells": 2, "boundary_energy_J_m2": 1.838, "excess_volume_A3_per_A2": 0.17}], "r²SCAN_structure": {"about": "The relaxed bicrystal, in Cartesian Å. One boundary lies at z = 13.35, and the other at about -1.", "cell": [[4.482, 0.0, 0.0], [0.0, 15.766, 0.0], [2.241, 2.865, 26.699]], "atoms": ["W 2.24 12.20 0.51", "W 2.24 6.94 0.55", "W 2.24 1.61 0.58", "W 4.48 3.11 1.19", "W 4.48 13.63 1.24", "W 4.48 8.35 1.24", "W 2.24 9.80 1.90", "W 2.24 15.04 1.91", "W 2.24 4.54 1.93", "W 4.48 0.72 2.57", "W 4.48 5.97 2.58", "W 4.48 11.23 2.59", "W 2.24 12.66 3.25", "W 2.24 7.41 3.25", "W 2.24 2.15 3.26", "W 4.48 14.09 3.92", "W 4.48 8.84 3.93", "W 4.48 3.58 3.93", "W 2.24 10.27 4.60", "W 2.24 5.02 4.60", "W 2.24 15.52 4.60", "W 4.48 1.19 5.27", "W 4.48 6.45 5.28", "W 4.48 11.71 5.28", "W 2.24 13.14 5.95", "W 2.24 7.88 5.95", "W 2.24 2.63 5.96", "W 4.48 4.06 6.62", "W 4.48 9.32 6.63", "W 4.48 14.57 6.63", "W 2.24 16.01 7.31", "W 2.24 10.75 7.31", "W 2.24 5.49 7.31", "W 4.48 6.93 7.98", "W 4.48 12.18 7.98", "W 4.48 1.67 7.99", "W 2.24 13.62 8.65", "W 2.24 8.35 8.66", "W 2.24 3.11 8.66", "W 4.48 4.54 9.32", "W 4.48 9.80 9.33", "W 4.48 15.04 9.34", "W 2.24 11.23 9.98", "W 2.24 16.49 10.00", "W 2.24 5.96 10.01", "W 4.48 7.41 10.67", "W 4.48 2.13 10.67", "W 4.48 12.66 10.71", "W 2.24 14.16 11.32", "W 2.24 8.82 11.35", "W 2.24 3.57 11.40", "W 4.48 5.09 11.97", "W 4.48 15.53 12.03", "W 4.48 10.22 12.05", "W 2.24 11.93 12.59", "W 2.24 6.44 12.70", "W 2.24 16.88 12.76", "W 4.48 2.91 13.27", "W 4.48 7.76 13.46", "W 2.24 9.74 13.91", "W 4.48 12.10 14.06", "W 2.24 14.38 14.16", "W 4.48 16.49 14.57", "W 2.24 3.04 14.73", "W 4.48 5.30 14.83", "W 2.24 7.47 15.22", "W 4.48 9.73 15.39", "W 2.24 11.95 15.59", "W 4.48 14.15 15.79", "W 2.24 16.39 16.03", "W 4.48 2.87 16.27", "W 2.24 5.09 16.43", "W 4.48 7.31 16.71", "W 2.24 9.56 16.97", "W 4.48 11.79 17.18", "W 2.24 14.01 17.40", "W 4.48 16.24 17.63", "W 2.24 2.70 17.84", "W 4.48 4.94 18.06", "W 2.24 7.15 18.30", "W 4.48 9.39 18.52", "W 2.24 11.63 18.75", "W 4.48 13.85 18.97", "W 2.24 16.08 19.18", "W 4.48 2.55 19.42", "W 2.24 4.78 19.63", "W 4.48 7.00 19.85", "W 2.24 9.24 20.09", "W 4.48 11.48 20.31", "W 2.24 13.69 20.55", "W 4.48 15.93 20.76", "W 2.24 2.39 20.98", "W 4.48 4.62 21.21", "W 2.24 6.84 21.43", "W 4.48 9.07 21.63", "W 2.24 11.32 21.90", "W 4.48 13.54 22.17", "W 2.24 15.76 22.33", "W 4.48 18.00 22.57", "W 2.24 4.48 22.82", "W 4.48 6.68 23.01", "W 2.24 8.90 23.21", "W 4.48 11.16 23.39", "W 2.24 13.33 23.77", "W 4.48 15.59 23.87", "W 2.24 17.90 24.04", "W 4.48 4.25 24.44", "W 2.24 6.53 24.54", "W 4.48 8.89 24.70", "W 2.24 10.87 25.14", "W 2.24 15.72 25.34", "W 4.48 17.52 25.84", "W 4.48 12.19 25.90", "W 4.48 6.70 26.02", "W 2.24 8.41 26.55", "W 2.24 3.10 26.57", "W 2.24 13.54 26.63"]}, "run_times": ["search for the boundary's low forms, on the learned potential NEP89 (in LAMMPS) and the learned potential PET-MAD, 2 runs: 524 to 554 s each on 16 vCPUs (AMD EPYC, Intel Xeon).", "r²SCAN relaxation of the bulk, in our DFT code (1 atoms): 18 s on 16 vCPUs (AMD EPYC).", "r²SCAN relaxation of one form of the boundary, with single points of it and of the perfect crystal, in our DFT code, 3 runs (117 to 121 atoms): 664 to 2,540 s each on 16 vCPUs (AMD EPYC, AMD EPYC 9755, Intel Xeon).", "r²SCAN relaxation of one form of the boundary, with single points of it and of the perfect crystal, in our DFT code (232 atoms): 701 s on 32 vCPUs (AMD EPYC).", "r²SCAN single points of the bicrystal and the perfect crystal, in our DFT code (117 atoms): 2,520 s on 32 vCPUs (AMD EPYC).", "search for the weakest cut, on the learned potential PET-MAD (117 atoms): 137 s on 16 vCPUs (AMD EPYC).", "r²SCAN relaxation and single point of the cleaved cell, in our DFT code, 2 runs (117 atoms): 2,758 to 4,748 s each on 32 vCPUs (AMD EPYC 9755, Intel Xeon).", "PBEsol relaxation of the bulk, in our DFT code (1 atoms): 13 s on 16 vCPUs (AMD EPYC).", "PBEsol single points of the bicrystal and the perfect crystal, in our DFT code (117 atoms): 74 s on one H100.", "PBEsol single point of the cleaved cell, in our DFT code (117 atoms): 43 s on one H100.", "RPBE relaxation of the bulk, in our DFT code (1 atoms): 14 s on 16 vCPUs (AMD EPYC).", "RPBE single points of the bicrystal and the perfect crystal, in our DFT code (117 atoms): 79 s on one H100.", "RPBE single point of the cleaved cell, in our DFT code (117 atoms): 33 s on one H100.", "r²SCAN single points of the bicrystal and the perfect crystal, in our DFT code, 2 runs (121 to 232 atoms): 162 to 200 s each on one H100.", "search for the perfect crystal's weakest flat cut, on the learned potential PET-MAD (21 atoms): 34 s on 8 vCPUs (Intel Xeon).", "r²SCAN relaxation and single point of the cleaved cell, in our DFT code (21 atoms): 218 s on 8 vCPUs (AMD EPYC).", "r²SCAN relaxation and single point of the cleaved cell, in our DFT code (63 atoms): 65 s on one H100."]}